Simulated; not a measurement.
{"fragment": "CH2CHCHCH2", "formula": "C4H6", "face": "Ir(111)", "about": "Part of a network of reactions for the thermal atomic layer deposition of Ir on itself. The slab was cut from the crystal at rev-vdW-DF2's lattice (a = 3.859 Å), and is 11.1 Å thick, with its lowest 67% of atoms held. In rev-vdW-DF2's tests of this slab with Cl, CO and an adatom, a finer k-mesh than the energies' moved an energy of adsorption by up to 0.02 eV (1.0%), a wider cell (where the site was the same) by 0.05 eV (2.3%), and more held layers by 0.06 eV (2.9%), where the percentages are of those energies' mean size.", "method": "Plane-wave PAW DFT. rev-vdW-DF2 made the structures and vibrations, from starts that learned potentials proposed, and r²SCAN+rVV10, optB88-vdW and RPBE are single points on those structures. optB88-vdW is close kin to rev-vdW-DF2, so their agreement shows little, and RPBE has no dispersion, so it binds large fragments too weakly. A star marks what is adsorbed. Each fragment is alone in its cell on a clean face, where a film that grows is crowded and rough. Energies are electronic, with no zero-point energy unless they say so. The slab is Ir96, with its lowest 64 atoms held, in a cell of 1.03 nm² by 27.5 Å, with a dipole correction. Its k-mesh is 2×2 shifted for structures and 3×3 shifted for energies, which are extrapolated from a Gaussian smearing of 0.2 eV. Each energy had a search for lower electronic states. rev-vdW-DF2's also tested for a magnet, and the other methods have spin only where it found one. Free molecules and solids were relaxed in rev-vdW-DF2 too, in cells and meshes of their own, and each method has one cutoff for them and the slab. Atoms count as bonded within 1.22 times the sum of their covalent radii plus 0.1 Å, and hollows of different stacking aren't told apart. Wavenumbers are with the slab held still, so by the reduced mass the stretch of a bond to one of its atoms is too low, by up to about half where that atom is much the lighter.", "search": "The learned potential PET-MAD relaxed 112 starts, which were made by docking it at random sites. It then tried 64 changes to the lowest. Another learned potential relaxed 144 more starts. DFT relaxed 5 of the proposed structures.", "known_errors": ["Against 9 binding energies of H, O and small molecules on Ru, Rh and Ir, derived from measurements, the mean absolute error was 0.33 eV (29% of the mean size) in rev-vdW-DF2, 0.49 (43%) in r²SCAN+rVV10, 0.33 (29%) in optB88-vdW and 0.29 (25%) in RPBE. In rev-vdW-DF2, all of them were too strong. RPBE's error is mostly that of NH₃ and two alkanes, which it binds too weakly or not at all. In rev-vdW-DF2, 7 differences between them of over 0.2 eV (0.61 on average) were 25% off, and 100% had the right sign. So rev-vdW-DF2 missed our pass mark (0.2 eV and 25%, with differences under 50% off and 85% right in sign). Trends between faces are barely tested. No measured case had a halogen, a precursor or a large ligand, or was on Mo or a compound.", "A random 75 early fragments were searched again, about three times as hard and from another seed. In rev-vdW-DF2 that found a state over 0.1 eV lower (3% of a mean formation energy) in 6 of them, by at most 0.8 eV. The larger ones among them had had about 50 to 65 starts on PET-MAD, where later ones have 112."], "first_starts_that_became_something_else_on_PET-MAD": {"CH2CHCCH2* + H*": 1}, "adsorption_energy_eV": {"reaction": "CH2CHCHCH2(g) → CH2CHCHCH2*", "rev-vdW-DF2": -2.43, "r²SCAN+rVV10": -2.83, "optB88-vdW": -2.3, "RPBE": -1.03, "range": "1.80 eV, 84% of their mean size (0.53 eV without RPBE)", "signs": "agree"}, "formation_energy_eV": {"reaction": "4 CH4(g) → CH2CHCHCH2* + 5 H2(g)", "rev-vdW-DF2": 2.34, "r²SCAN+rVV10": 2.51, "optB88-vdW": 2.4, "RPBE": 4.04, "range": "1.70 eV, 60% of their mean size (0.17 eV without RPBE)", "signs": "agree"}, "desorption": {"about": "Whole, by detailed balance with an ideal gas, assuming that every collision sticks with no barrier, on 15 sites a nm². It may react sooner. The adsorbate's atoms vibrate harmonically on a rigid slab, with imaginary modes and those under 50 cm⁻¹ raised to that, which understates the entropy of what is loosely bound.", "°C": [200, 300, 400], "rev-vdW-DF2_zero_point_change_on_adsorbing_eV": 0.07, "free_energy_of_adsorption_at_10_Pa_eV": {"rev-vdW-DF2": [-0.98, -0.68, -0.39], "r²SCAN+rVV10": [-1.38, -1.09, -0.8], "optB88-vdW": [-0.85, -0.56, -0.27], "RPBE": [0.42, 0.72, 1.01]}, "log10_rate_constant_per_s": {"rev-vdW-DF2": [-6.4, -2.0, 1.0], "r²SCAN+rVV10": [-10.7, -5.6, -2.0], "optB88-vdW": [-5.1, -0.9, 2.0], "RPBE": [8.5, 10.3, 11.5], "range": [19.2, 15.9, 13.5], "range_without_RPBE": [5.6, 4.7, 4.0]}}, "in_rev-vdW-DF2": {"bonded": "C to 1 Ir (×4)", "bonds_to_the_slab_Å": {"C1–Ir(s)": [2.13], "C4–Ir(s)": [2.25], "C6–Ir(s)": [2.25], "C8–Ir(s)": [2.13]}, "own_bonds_Å": {"C1–C4": 1.48, "C4–C6": 1.43, "C6–C8": 1.49}, "bader_charge_e": -0.14, "bader_charges_e": {"C1": -0.11, "C4": -0.07, "C6": -0.07, "C8": -0.11}, "work_function_eV": {"clean": 5.75, "with_it": 4.93}, "d_band_centre_of_the_bonded_atoms_when_clean_eV": -2.13, "largest_move_of_a_slab_atom_Å": 0.19, "wavenumbers_cm-1": "120 127 154 350 366 421 510 534 573 710 735 827 882 894 1004 1024 1030 1044 1125 1155 1326 1399 1403 1428 2957 2959 3020 3021 3044 3056", "poses_and_their_eV_above_it_on_the_structures_mesh": [["C to 1 Ir (×4)", 0.0], ["C to 1 Ir (×4)", 0.02], ["C to 1 Ir (×4)", 0.07], ["C to 1 Ir (×4)", 0.13]], "structure_Å": "C1 0.00 0.00 2.16; H2 -0.61 0.84 2.49; H3 0.97 0.01 2.68; C4 -0.72 -1.29 2.24; H5 -1.73 -1.29 2.65; C6 0.00 -2.53 2.24; H7 -0.50 -3.41 2.65; C8 1.48 -2.54 2.16; H9 1.91 -3.49 2.50; H10 1.96 -1.70 2.68; Ir(s) 0.46 0.19 0.08; Ir(s) -0.88 -2.21 0.19; Ir(s) 1.87 -2.25 0.09"}, "run_times": ["a search for a fragment's poses with the learned potential PET-MAD (106 atoms): 721 s on 16 vCPUs (Intel Xeon).", "relaxations with a learned potential, and not DFT (106 atoms): 22 s on one shared H100.", "rev-vdW-DF2 relaxation of a slab, 6 runs (96 to 106 atoms): 58 to 286 s each on 16 vCPUs (AMD EPYC, Intel Xeon).", "rev-vdW-DF2 single point on a slab, with a search for lower electronic states, 3 runs (96 to 106 atoms): 30 to 511 s each on 16 vCPUs (AMD EPYC).", "r²SCAN+rVV10 single point on a slab, with a search for lower electronic states, 2 runs (96 to 106 atoms): 206 to 227 s each on 16 vCPUs (AMD EPYC).", "optB88-vdW single point on a slab, with a search for lower electronic states, 2 runs (96 to 106 atoms): 52 to 77 s each on 16 vCPUs (AMD EPYC).", "RPBE single point on a slab, with a search for lower electronic states, 2 runs (96 to 106 atoms): 39 to 121 s each on 16 vCPUs (AMD EPYC).", "rev-vdW-DF2 force constants of an adsorbate by finite differences in the DFT code, 2 runs (106 atoms): 602 to 996 s each on 16 vCPUs (AMD EPYC)."]}